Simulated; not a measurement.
{"property": "core-level binding energies and their shifts (XPS)", "surface": "AlN(0001), with NH₂ on three in four of the top Al atoms and NH₃ on the rest", "species": "MoO2Cl2 (dichlorodioxomolybdenum), adsorbed whole. Its Mo is bonded to 1 N of the surface. It accepts 5 hydrogen bonds. Within the slab 2 N–H bonds opened and 2 N–H bonds formed.", "structure_from": "r²SCAN+rVV10 in our DFT code relaxed it, after a search with a learned potential. It's the lowest structure found in which the adsorbate stays whole, and its reactions, which may lead lower, weren't searched for. In that functional it lies at -0.87 eV from the clean slab and the free adsorbate.", "series": ["Core levels after adsorption of compounds of Mo on AlN(0001), with NH₂ on three in four of the top Al atoms and NH₃ on the rest, changing the ligands", "Core levels after adsorption of MoO2Cl2 on NHx-ended nitrides, changing the nitride", "Core levels after adsorption of MoO2Cl2 on AlN(0001), changing how the surface is ended"], "slab": "The slab was cut from the bulk crystal, with 4 bilayers, and H on three in four of the back's N atoms, which fills its bands. The lowest 2 bilayers and those H are held. The best arrangements from annealing with the learned potential PET-MAD-S were at most 0.01 eV lower in DFT. Here its cell has 60 N, 48 Al, 36 H, Mo, 2 O and 2 Cl in all, on 1.00 nm², which makes 1.00 of the added species per nm². The slab is undoped, so the field of the crystal's spontaneous polarisation isn't screened by carriers. Its lowest empty level lies at its back, which narrows its gap and can take an adsorbate's electron.", "definition": "A binding energy is the energy that takes one electron out of that atom's core shell, with the other electrons relaxed and the nuclei held, as in the main line of an X-ray photoelectron spectrum (XPS). It counts from the clean face's vacuum level, with the substrate's own lines held where they are on the clean face, as spectra are aligned in practice. A measured spectrum counts from the sample's Fermi level, and so lies several eV lower, so it's the distances between the lines here, the substrate's included, that compare with one. A shift is this line less the other, so that a positive one is a higher binding energy. Its initial-state part is the change in the depth of the shell's Kohn–Sham level without a hole, and its final-state part is the rest, which is negative where the hole is better screened. Satellites, multiplets and vibrations are left out.", "method": "Plane-wave PAW DFT in VASP 6.6.1, in r²SCAN, HSE06 and PBEsol, all on that one structure, with a cutoff of 450 eV, real-space projectors, Gaussian smearing of 0.05 eV, the Γ point, and the Coulomb kernel cut off across the vacuum. The PAW files are N_GW, Al_GW, H, Mo_sv, O and Cl_GW. Each energy is the difference of two self-consistent total energies, with and without the hole (ΔSCF). The hole is spherical and has no spin, and the rest of the core is frozen. The runs have no spin. The electron leaves the slab. Our own classical correction turns the thin slab, with a hole in every cell, into a thick solid with one hole. It treats the hole as a charge in a layered dielectric (after Komsa and Pasquarello, Phys. Rev. Lett. 110, 095505, 2013), whose permittivity is the slab's own answer to a field in r²SCAN. With a hole the bands' fillings are held, with few or no empty bands, so VASP's warnings of too few bands and of their order are expected. The energy is minimised until a step gains under 3 meV, or for at most 16 steps (twice, if those still gain over 30), in PBEsol from the ground state's orbitals, and then in each other functional from the last one's. That aims at the state which grows out of the ground state, though where the hole pulls an empty level down, electrons can drift into it. Charges are Bader's, from critic2, and count the hole's own. They're only a rough guide to a shift, since a hole makes its atom's basin swell, and the border between two atoms of one element moves easily. So a species' gain of Bader electrons overstates what the hole draws from the slab, most of all where its atom is bonded to the surface. A bond here is a distance within about 0.4 Å of the sum of two covalent radii.", "scale": "", "known_errors": "Our lab check was on OH, water and small molecules on oxides, half of them on TiO₂. r²SCAN missed 14 measured shifts between two lines of one element in one sample by 0.30 eV on average, or 11% of their mean size (HSE06 by 0.31 eV and PBEsol by 0.29 eV), and by 1.1 at most, and had the right sign in 14 of the 14 of 0.2 eV or more. It missed 4 distances between lines of unlike elements by 0.34 eV on average, or 0.16% (HSE06 by 0.26 eV and PBEsol by 0.53 eV), and by 0.5 at most. That met our own marks. It had no case like this one, with such a species on this sort of substrate, so these values' errors may be larger. A transition metal's own line in a compound is less sure: r²SCAN missed 6 measured shifts of Ti, Cr, Fe and Co between gases by 0.45 eV on average, or 18% (HSE06 by 0.30 eV). The scale of Mo and Al is set in a metallic crystal, and carries over to other materials less well. On such scales r²SCAN's binding energies of gases were off from measurements by -0.1 to +0.1 eV for Sn, -1.2 to -0.3 eV for Ti, -1.1 to -0.3 eV for Cr, +0.3 to +0.4 eV for Fe and +0.2 to +0.9 eV for Co (at most 0.3%), and no other element was tested. A distance between such a line and another element's has that error too, and shifts between like compounds should be surer. On the molecules by which we chose the PAW files, r²SCAN's shifts differed on average from those of all-electron PySCF, whose whole core relaxes, by 0.17 eV for Mo (3%; 4 molecules; 0.04 eV in the final-state part alone), 0.09 eV for Cl (3%; 7 molecules; 0.03 eV in the final-state part alone), 0.03 eV for O (2%; 8 molecules; 0.05 eV in the final-state part alone), 0.04 eV for N (1%; 8 molecules; 0.02 eV in the final-state part alone) and 0.15 eV for Al (6%; 6 molecules; 0.09 eV in the final-state part alone). In tests on a few insulators and semiconductors, a line moved by 0.03 eV on average and 0.16 at most with the holes twice as far apart, at the same coverage (21 holes, in PBEsol); by 0.03 eV on average and 0.10 at most with a thicker slab (9 holes, in PBEsol); by 0.01 eV on average and 0.08 at most with a finer k-mesh (15 holes, in PBEsol); by 0.03 eV on average and 0.13 at most with a cutoff of 600 eV and exact projectors (9 holes, in r²SCAN). Between our thin slabs of one compound, the distance of the substrate's own lines from each other varies by up to about 0.4 eV (0.7 in SrTiO₃). No shift of a surface species from a free molecule was checked against measurements, and such a one also has the error of the face's vacuum level. The lines are for this coverage, and include the field of the species in the other cells. In three PBEsol tests outside metals, a quarter of the coverage moved a line by 0.14 to 0.37 eV, or 14 to 27% of the species' change to the vacuum level. A line also depends on its structure: bonds 0.02 Å shorter moved one molecule's Hf 4f by 0.22 eV.", "substrate": {"about": "Its own lines are of a hole on one atom near the clean slab's middle, which is only 6 Å under its outermost atoms, moved by their initial-state shifts to the mean of that element's atoms there.", "doubt": "This polar slab has a field of its own, which tilted the inner levels by about 0.38 eV a bilayer in a PBEsol test of one ending. That lowers the top's lines against the substrate's own by roughly 0.55 eV, which isn't taken out, and can be most of a shift.", "binding_energy_eV": {"Al 2p3/2": {"r²SCAN": 77.44, "HSE06": 77.35, "PBEsol": 77.28}, "N 1s": {"r²SCAN": 400.7, "HSE06": 400.76, "PBEsol": 400.84}}, "standard_deviation_of_those_atoms'_levels_in_r²SCAN_eV": {"Al": 0.2, "N": 0.01}, "electronic_permittivity_in_the_slab's_middle_in_r²SCAN": 4.3, "change_of_the_vacuum_level_from_the_clean_face's_in_r²SCAN_eV": 2.89}, "lines": [{"line": "Mo 3d5/2", "atom": "Mo1", "which_is": "Mo in MoO2Cl2, bonded to 2 O and 2 Cl, and to N of the surface", "atoms_like_it_with_itself": 1, "bond_lengths_ang": {"O": [1.74, 1.79], "Cl": [2.44, 2.57], "surface N": [1.78]}, "height_over_the_clean_face's_outermost_heavy_atom_ang": 1.8, "binding_energy_eV": {"r²SCAN": 234.26, "HSE06": 234.87, "PBEsol": 233.89}, "shifts": [{"from": "free MoO2Cl2's Mo bonded to 2 O and 2 Cl", "eV": {"r²SCAN": -5.35, "HSE06": -5.4, "PBEsol": -5.25}, "initial-state_part_in_r²SCAN_eV": -3.62, "final-state_part_in_r²SCAN_eV": -1.73}], "in_r²SCAN": {"bader_charge_without_and_with_the_hole_e": [2.44, 2.12], "species'_gain_of_bader_electrons_with_the_hole": 0.53, "correction_for_the_hole's_images_already_included_eV": 3.58}}, {"line": "Cl 2p3/2", "atom": "Cl2", "which_is": "Cl in MoO2Cl2, bonded to Mo", "atoms_like_it_with_itself": 2, "bond_lengths_ang": {"Mo": [2.57]}, "hydrogen_bonds": ["accepted from N, 2.19 Å from the H"], "height_over_the_clean_face's_outermost_heavy_atom_ang": 2.6, "binding_energy_eV": {"r²SCAN": 200.65, "HSE06": 200.63, "PBEsol": 200.82}, "shifts": [{"from": "free MoO2Cl2's Cl bonded to Mo", "eV": {"r²SCAN": -5.89, "HSE06": -5.96, "PBEsol": -5.75}, "initial-state_part_in_r²SCAN_eV": -4.72, "final-state_part_in_r²SCAN_eV": -1.17}], "in_r²SCAN": {"bader_charge_without_and_with_the_hole_e": [-0.69, 0.03], "species'_gain_of_bader_electrons_with_the_hole": 0.21, "range_of_the_like_atoms'_initial-state_shifts_from_this_one_eV": [0.0, 0.3], "correction_for_the_hole's_images_already_included_eV": 3.75}}, {"line": "O 1s", "atom": "O3", "which_is": "O in MoO2Cl2, bonded to Mo", "atoms_like_it_with_itself": 2, "bond_lengths_ang": {"Mo": [1.79]}, "hydrogen_bonds": ["accepted from N, 1.53 Å from the H", "accepted from N, 1.64 Å from the H"], "height_over_the_clean_face's_outermost_heavy_atom_ang": 1.9, "binding_energy_eV": {"r²SCAN": 532.66, "HSE06": 532.56, "PBEsol": 532.89}, "shifts": [{"from": "free MoO2Cl2's O bonded to Mo", "eV": {"r²SCAN": -5.73, "HSE06": -5.88, "PBEsol": -5.57}, "initial-state_part_in_r²SCAN_eV": -4.29, "final-state_part_in_r²SCAN_eV": -1.44}], "in_r²SCAN": {"bader_charge_without_and_with_the_hole_e": [-1.03, -0.68], "species'_gain_of_bader_electrons_with_the_hole": 0.34, "range_of_the_like_atoms'_initial-state_shifts_from_this_one_eV": [0.0, 0.21], "correction_for_the_hole's_images_already_included_eV": 3.62}}, {"line": "N 1s", "atom": "N4", "which_is": "surface N bonded to Al, and to Mo of the species", "atoms_like_it_with_itself": 1, "bond_lengths_ang": {"Al": [1.83], "species Mo": [1.78]}, "hydrogen_bonds": ["accepted from N, 2.32 Å from the H"], "height_over_the_clean_face's_outermost_heavy_atom_ang": 0.0, "binding_energy_eV": {"r²SCAN": 399.54, "HSE06": 399.63, "PBEsol": 399.79}, "shifts": [{"from": "the substrate's own line", "eV": {"r²SCAN": -1.16, "HSE06": -1.13, "PBEsol": -1.06}, "initial-state_part_in_r²SCAN_eV": -0.71, "final-state_part_in_r²SCAN_eV": -0.45}], "in_r²SCAN": {"bader_charge_without_and_with_the_hole_e": [-1.5, -1.26], "correction_for_the_hole's_images_already_included_eV": 3.55}}, {"line": "N 1s", "atom": "N5", "which_is": "surface N bonded to 3 H and Al", "atoms_like_it_with_itself": 2, "bond_lengths_ang": {"H": [1.02, 1.03, 1.07], "Al": [1.91]}, "hydrogen_bonds": ["donated to N, 2.09 Å from the H", "donated to O, 1.53 Å from the H", "donated to N, 1.90 Å from the H"], "height_over_the_clean_face's_outermost_heavy_atom_ang": 0.0, "binding_energy_eV": {"r²SCAN": 402.75, "HSE06": 402.74, "PBEsol": 402.67}, "shifts": [{"from": "the substrate's own line", "eV": {"r²SCAN": 2.04, "HSE06": 1.98, "PBEsol": 1.83}, "initial-state_part_in_r²SCAN_eV": 0.96, "final-state_part_in_r²SCAN_eV": 1.08}], "in_r²SCAN": {"bader_charge_without_and_with_the_hole_e": [-1.56, -1.44], "range_of_the_like_atoms'_initial-state_shifts_from_this_one_eV": [0.0, 0.09], "correction_for_the_hole's_images_already_included_eV": 3.39}}], "agreement_of_the_functionals": {"shifts_whose_sign_they_agree_on": 5, "shifts_whose_sign_they_disagree_on": 0, "their_mean_span": "0.20 eV, or 5% of the shifts' mean size"}, "clean_face's_top_atoms'_binding_energies_in_r²SCAN_eV": ["N bonded to 2 H and Al, 0.0 Å deep: 401.50", "N bonded to 3 H and Al, 0.0 Å deep: 403.39", "N bonded to 4 Al, 2.5 Å deep: 400.50"], "structure": {"about": "In Å, with z along the outward normal. The atoms with lines are numbered, and the rest of the species and the slab's nearest atoms follow.", "cell_ang": [[10.752, 0.0, 0.0], [-5.376, 9.311, 0.0], [0.0, 0.0, 24.0]], "atoms": ["Mo1 0.00 0.00 0.00", "Cl2 1.15 -2.16 0.79", "O3 -1.05 1.45 0.08", "N4 0.00 -0.36 -1.74", "N5 -2.78 1.07 -1.81", "O 1.55 0.74 0.32", "Cl -1.86 -1.17 1.07", "H -2.92 0.08 -1.58", "H -3.64 1.56 -1.55", "H -2.05 1.33 -1.08", "H 2.24 0.98 -1.09", "H -0.48 2.39 -1.13", "Al 0.08 -0.36 -3.57", "Al -2.60 1.19 -3.71", "H 0.65 -2.78 -1.25", "H -2.22 -1.56 -1.12", "H 2.15 -1.15 -1.38", "H 5.56 0.45 -1.36", "H 1.07 2.62 -1.42", "N 2.91 1.37 -1.82", "N 0.16 2.89 -1.80", "H -2.30 3.66 -1.13", "H -4.39 3.25 -1.46", "H 6.23 -1.06 -1.53", "H -0.92 -3.02 -1.54", "H 3.19 -2.34 -1.16", "N -5.17 2.67 -1.78", "H 3.79 1.03 -1.47", "H 2.92 2.41 -1.65", "N -3.49 -0.36 -4.30", "N 5.45 -0.45 -1.82"]}, "run_times": ["the ground state of a slab in VASP, in PBEsol and then r²SCAN and then HSE06, with its answer to a field (149 atoms): 659 s on 16 vCPUs (AMD EPYC).", "a core hole of a slab in VASP, in PBEsol and then r²SCAN and then HSE06, 5 runs (149 atoms): 607 to 897 s each on 16 vCPUs (AMD EPYC)."]}